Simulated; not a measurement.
{"formula": "Ac2N2Se", "space_group": "C2/c", "property": "effective masses", "method": {"name": "r²SCAN without spin–orbit coupling or phonons, as the bare bands' conductivity masses, averaged over each edge's carriers at 300 K", "program": "The DFT code and BoltzTraP2 26.3.1", "known_error": "In our tests against HSE06 with spin–orbit coupling, r²SCAN's mean masses were 8% off for the electrons of 12 semiconductors and 13% off for the holes of nine, which were mostly too light."}, "notes": ["A carrier's mass is the harmonic mean over directions.", "The distance to the next band is the least at one k-point, among the states within 0.1 eV of the edge.", "Coordinates of k are in the reciprocal axes of the conventional cell."], "values": {"electron_mass_mₑ": 0.43, "electron_masses_by_direction_mₑ": {"at 3° from c": 0.32, "along b": 0.48, "at 3° from the normal to the bc plane": 0.54}, "electron_density_of_states_mass_mₑ": 0.42, "effective_density_of_conduction_states_at_300_K_per_cm3": 6.9e+18, "conduction_bottom_at": "zone-boundary point k = (1, 0, 0)", "distance_to_the_next_conduction_band_eV": 1.04, "hole_mass_mₑ": 0.8, "hole_masses_by_direction_mₑ": {"along b": 0.33, "at 21° from [10−1]": 1.7, "at 19° from [101]": 7.9}, "hole_density_of_states_mass_mₑ": 2.7, "effective_density_of_valence_states_at_300_K_per_cm3": 1.1e+20, "valence_top_at": "near k = (0.92, 0.43, −0.03)", "distance_to_the_next_valence_band_eV": 0.11}, "structure": {"cell": {"a": 14.716, "b": 4.397, "c": 6.964, "beta": 100.77}, "sites": [["Ac", "8f", 0.1469, 0.2141, 0.1486], ["N", "8f", 0.2228, 0.3665, 0.5293], ["Se", "4e", 0, 0.7193, 0.25]], "relaxed_in": "r²SCAN", "starting_structure": "a calculated one from the Open Quantum Materials Database"}, "ground_state": {"method": "r²SCAN", "program": "dft", "energy_above_hull_meV_per_atom": 0, "magnetic_order": "none"}, "notes_on_the_results": {"notes": ["The remaining notes are on the crystal's structure and ground state.", "At its size, the gap in r²SCAN is typically 20 to 40% too narrow, by our tests, and can be under half the real one."]}, "run_times": {"this_property": ["r²SCAN single point with band energies, 5 runs (10 atoms, 120 k-points): from 21 s (bands at 69 k-points) to 45 s (bands at 320 k-points) on 16 vCPUs (Intel Xeon), summing to 2.8 min.", "r²SCAN single point with band energies, 2 runs (10 atoms, 120 k-points): 25 s (bands at 1 k-point) and 47 s (bands at 46 k-points) on 4 vCPUs (Intel Xeon).", "BoltzTraP2, band interpolation and Boltzmann transport (10 atoms, 4 bands, 618 irreducible k-points): 24 s on 4 vCPUs (Intel Xeon).", "Together these used 51 vCPU-minutes."]}}